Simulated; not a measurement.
{"formula": "Ti(PO4)F", "space_group": "C2/c", "property": "effective masses", "method": {"name": "r²SCAN without spin–orbit coupling or phonons, as the bare bands' conductivity masses, averaged over each edge's carriers at 300 K", "program": "The DFT code and BoltzTraP2 26.3.1", "known_error": "We have no test on bands as narrow as its holes', whose masses depend strongly on the functional, and whose real carriers often hop as small polarons, while in our tests the electrons' masses of 12 semiconductors were 8% off HSE06's."}, "notes": ["A carrier's mass is the harmonic mean over directions.", "The distance to the next band is the least at one k-point, among the states within 0.1 eV of the edge.", "Coordinates of k are in the reciprocal axes of the conventional cell.", "The remaining notes are on the crystal's structure and ground state.", "In a wide-gap oxide of Ti, V, Nb, Ta, Mo or W, the gap in r²SCAN is typically 0 to 15% below the measured edge of absorption, by our tests."], "structure": {"cell": {"a": 7.334, "b": 7.122, "c": 7.317, "beta": 118.73}, "sites": [["Ti", "4c", 0.25, 0.25, 0], ["P", "4e", 0, 0.1286, 0.25], ["O", "8f", 0.1034, 0.2539, 0.1567], ["O", "8f", 0.1644, 0.0027, 0.4199], ["F", "4e", 0, 0.6684, 0.25]], "relaxed_in": "r²SCAN", "starting_structure": "a calculated one from the Materials Project"}, "values": {"electron_mass_mₑ": 2.9, "electron_masses_by_direction_mₑ": {"at 7° from c": 1.9, "at 7° from the normal to the bc plane": 2.2, "along b": 12}, "electron_density_of_states_mass_mₑ": 4.5, "effective_density_of_conduction_states_at_300_K_per_cm3": 2.4e+20, "conduction_bottom_at": "zone-boundary point k = (0.5, 0.5, −0.5)", "distance_to_the_next_conduction_band_eV": 0.14, "hole_mass_mₑ": 5.0, "hole_masses_by_direction_mₑ": {"at 13° from a": 3.8, "along b": 3.9, "at 13° from the normal to the ab plane": 12}, "hole_density_of_states_mass_mₑ": 6.8, "effective_density_of_valence_states_at_300_K_per_cm3": 4.4e+20, "valence_top_at": "Γ", "distance_to_the_next_valence_band_eV": 0.0}, "ground_state": {"method": "r²SCAN", "program": "dft", "energy_above_hull_meV_per_atom": 0, "magnetic_order": "none"}, "notes_on_the_results": {"notes": ["The remaining notes are on the crystal's structure and ground state.", "The crystal's relaxation began in space group P-1 with 14 atoms in the primitive cell, and ended within 0.03 Å of the higher symmetry of space group C2/c."]}, "run_times": {"this_property": ["r²SCAN single point with band energies, 5 runs (14 atoms, 72 k-points): from 9 s (bands at 243 k-points) to 15 s (bands at 320 k-points) on 16 vCPUs (AMD EPYC), summing to 58 s.", "BoltzTraP2, band interpolation and Boltzmann transport (14 atoms, 10 bands, 682 irreducible k-points): 10 s on 4 vCPUs (AMD EPYC).", "Together these used 16 vCPU-minutes."]}}